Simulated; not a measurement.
{"material": "amorphous SiO₂/largely crystalline HfO₂ with an oxide layer of 75% Yb and 25% Mg", "family": "dipole layers between amorphous silica and largely crystalline hafnia", "design": {"dopant": "Mg", "codopant": "Yb", "share": 75}, "added_cations_1e14_per_cm2": {"Mg": 1.81, "Yb": 5.44}, "method": "Learned potentials made this structure. NEP89 quenched the two films, and PET-MAD relaxed them, and then, with every mass set to 25 u, melted the middle of the stack at 5000 K, held it at 3200 K for 4.5 ps, cooled it to 1400 K in 9 ps and then to 100 K, and relaxed it. r²SCAN in VASP at 420 eV (PAW, Γ point, dipole correction) then relaxed it for up to 12 steps, towards 0.12 eV/Å. Atoms tagged 0 stayed where the potentials put them, and those tagged 2 moved as one body. A threshold shift is the vacuum step of a blank, which is the same stack with a layer of HfO₂, less this stack's. The learned potential is poor for open 4f shells, so it melted Lu in place of Yb, and only the DFT relaxation tells the two apart. There Yb is trivalent, with its 4f electrons held in the core, so their levels are left out of the gap. Our DFT code has no PAW file of Eu, Gd or Yb with 4f in the core, so VASP calculated these cells. The undoped ones are our DFT code's.", "check_against_measurements": "This method missed its check: for six elements, differences between mean shifts were 0.32 V off, where 0.25 was allowed and predicting no change gives 0.44. That supports a large change's direction, and not its size. The other quantities are unchecked. No measured shift was compared for Yb.", "limits": "There is no silicon channel, gate metal or fixed charge, and the layer was put at the interface by hand. The potentials have no explicit long-range electrostatics. PET-MAD's energies favour large dipoles more than r²SCAN's do, so it probably exaggerates differences between layers. The slab's free faces can set its gap. The melt's height is fixed by an assumed volume for each oxide, which the added thickness mostly repeats.", "note": "This is one small glass. Its step scatters from glass to glass by 0.6 to 1.2 V, depending on the layer, so only the mean of many is a prediction. A state's shares are of its weight inside VASP's PAW spheres, and another division would give other shares.", "zero_of_the_shifts": "The blank only adds HfO₂ to HfO₂, which should shift nothing, yet its vacuum step lies 0.26 ± 0.05 V from that of the stack with no layer, for an unknown cause. So the zero of these shifts is unsure by about that much, and those from the blank were mostly more negative than the measured ones.", "threshold_shift_of_all_cells_V": {"mean": -0.277, "standard_error": 0.067, "cells": 126, "mean_from_the_stack_with_no_layer": -0.003}, "r2SCAN": {"vacuum_step_hafnia_less_silica_eV": -1.61, "slab_gap_eV": 4.381, "highest_filled_state_shares": {"O": 0.91, "Si": 0.0, "Hf": 0.04, "Yb": 0.05, "Mg": 0.0}, "lowest_empty_state_shares": {"O": 0.23, "Si": 0.0, "Hf": 0.72, "Yb": 0.04, "Mg": 0.01}, "threshold_shift_V": -0.167, "largest_force_left_eV_per_angstrom": 0.093, "dopants": {"Mg": {"effective_coordination_number": 4.48, "oxygen_bond_angstrom": 2.033, "share_of_its_oxygens_on_Si": 0.22, "share_of_its_oxygens_on_Hf": 0.89}, "Yb": {"effective_coordination_number": 4.67, "oxygen_bond_angstrom": 2.16, "share_of_its_oxygens_on_Si": 0.61, "share_of_its_oxygens_on_Hf": 0.57}}, "Si_O_Si_bridges": 38, "oxygens_on_one_Si": 20, "O_O_bonds": 0}, "structure_from_the_learned_potentials": {"cell_angstrom": [10.5, 10.5, 29.0], "elements": "O O Si O Si Si Si O O O O Si O O O O O O O Si O Si O Si O Si Si O O Si O Si O O O O O Si O O Si O Si Si O O Si O O O O Si Si O O O Si O Si O O O O O O O O Si O Si Si O O O O O Hf O O Hf Hf Hf O O Hf O O O O O Hf O O Hf Hf Hf Hf O O O O O Hf O Hf O O O Hf O O O O O O O Hf Hf Hf Hf Hf O Hf Hf O O O O O O Hf O O Hf O O O Hf O O Hf O O O Yb O Mg O Yb Yb O O Yb O O O O Mg Yb O Yb O O", "tags": "1010111001001001011010101001001001000011101110100000010011100111011000101121211111112112222112121211112112212112222211111121211111112111122111111111111111111111111", "positions_angstrom": [[3.636, 1.33, 9.878], [4.858, 1.587, 7.523], [4.957, 6.847, 9.402], [4.294, 5.002, 6.601], [0.171, 4.781, 11.701], [1.733, 10.169, 12.808], [10.072, 8.963, 14.866], [9.667, 4.363, 6.006], [8.791, 8.791, 8.149], [1.775, 5.167, 11.475], [9.619, 6.216, 7.669], [8.195, 3.984, 6.626], [9.418, 8.235, 13.506], [8.882, 0.385, 5.054], [7.023, 5.058, 6.27], [9.92, 4.197, 10.35], [2.601, 3.229, 5.79], [1.628, 1.281, 12.498], [7.835, 2.394, 10.412], [2.325, 1.642, 5.89], [3.576, 0.674, 15.676], [7.65, 1.052, 5.9], [0.704, 9.964, 14.116], [9.894, 7.629, 8.405], [5.794, 8.863, 12.871], [5.708, 5.776, 6.858], [1.197, 8.036, 6.13], [7.583, 6.043, 13.478], [0.794, 8.129, 7.727], [0.125, 5.529, 6.575], [5.696, 7.992, 10.287], [8.999, 10.402, 8.155], [2.305, 1.253, 7.494], [1.45, 5.817, 17.101], [0.942, 1.291, 5.148], [7.701, 0.554, 7.452], [5.988, 5.991, 8.446], [3.509, 1.893, 8.4], [6.959, 10.269, 10.886], [7.902, 7.891, 11.624], [3.367, 5.186, 11.693], [0.524, 9.231, 5.277], [6.494, 8.786, 11.452], [2.248, 1.237, 16.427], [0.055, 3.709, 12.862], [8.339, 3.732, 8.223], [0.653, 6.226, 15.759], [3.242, 3.494, 8.41], [4.696, 9.592, 6.966], [5.389, 7.23, 6.196], [7.774, 2.646, 5.847], [4.857, 0.524, 6.265], [4.173, 8.086, 6.874], [7.361, 4.898, 10.548], [3.883, 7.493, 8.368], [3.593, 0.827, 5.281], [8.38, 3.882, 9.855], [5.401, 1.231, 13.199], [8.67, 6.961, 12.783], [1.544, 5.079, 7.235], [6.196, 0.616, 5.367], [8.88, 0.785, 12.345], [4.103, 3.742, 11.855], [10.114, 7.51, 9.953], [0.556, 6.672, 5.509], [9.216, 0.261, 9.769], [9.901, 6.146, 12.172], [10.387, 0.167, 5.634], [2.803, 8.039, 6.013], [2.924, 4.26, 7.005], [8.136, 0.917, 10.911], [10.269, 0.291, 7.245], [7.625, 2.686, 19.539], [8.389, 0.973, 21.197], [6.03, 4.494, 22.122], [7.672, 9.775, 19.455], [1.755, 6.24, 23.099], [5.53, 4.292, 18.143], [9.971, 9.732, 18.509], [1.444, 9.766, 19.367], [6.161, 6.468, 17.607], [7.409, 9.763, 17.101], [4.978, 2.749, 20.663], [8.397, 7.918, 21.124], [9.44, 0.992, 22.877], [4.967, 6.269, 20.576], [8.33, 1.215, 17.455], [6.028, 0.994, 22.129], [8.226, 2.741, 23.223], [3.084, 7.992, 23.06], [6.918, 6.246, 21.504], [3.085, 8.314, 19.138], [3.14, 0.887, 19.413], [1.755, 9.738, 23.102], [3.978, 8.013, 21.187], [6.918, 2.743, 21.504], [6.514, 2.609, 17.737], [8.224, 6.236, 23.219], [0.563, 1.009, 19.985], [8.824, 2.525, 14.957], [0.247, 7.83, 15.794], [10.345, 3.013, 18.642], [9.442, 4.492, 22.864], [2.765, 4.421, 19.35], [4.78, 9.973, 14.278], [3.08, 0.99, 23.05], [0.003, 2.734, 22.16], [0.565, 8.06, 19.902], [6.918, 9.744, 21.507], [8.454, 4.5, 21.114], [2.554, 6.283, 21.229], [8.224, 9.738, 23.23], [0.002, 6.239, 22.163], [0.002, 9.738, 22.172], [6.028, 7.994, 22.131], [0.715, 4.487, 23.937], [3.992, 4.524, 21.183], [4.057, 0.98, 21.254], [3.658, 6.583, 14.887], [9.107, 0.897, 19.299], [6.98, 1.73, 14.356], [6.461, 10.45, 15.351], [9.44, 7.992, 22.872], [8.002, 4.574, 15.106], [3.082, 4.494, 23.049], [5.679, 8.47, 17.458], [2.661, 2.57, 17.374], [2.512, 9.718, 21.263], [6.263, 2.845, 15.763], [7.389, 6.125, 19.36], [1.822, 2.526, 19.289], [5.011, 9.739, 20.603], [0.715, 0.992, 23.946], [9.111, 7.924, 19.184], [7.076, 3.559, 13.43], [8.081, 7.851, 17.467], [5.805, 0.738, 17.898], [1.754, 2.739, 23.097], [0.714, 7.986, 23.944], [10.027, 6.025, 18.991], [8.844, 4.486, 19.064], [2.522, 2.731, 21.232], [9.831, 5.36, 15.372], [6.781, 5.88, 15.904], [4.171, 9.914, 17.846], [8.98, 9.824, 15.621], [3.632, 4.356, 17.544], [1.797, 6.141, 14.59], [10.426, 1.869, 13.689], [9.838, 9.047, 11.198], [8.235, 3.956, 17.207], [4.127, 5.937, 12.986], [1.691, 6.424, 19.133], [3.87, 8.45, 15.188], [3.326, 10.084, 12.902], [4.194, 5.877, 10.454], [1.932, 10.457, 17.437], [9.744, 2.479, 16.698], [3.711, 1.65, 11.874], [1.266, 9.21, 11.651], [6.157, 4.876, 12.192], [0.901, 1.786, 15.695], [4.24, 5.993, 16.668]]}, "structure_after_r2SCAN": {"cell_angstrom": [10.5, 10.5, 29.0], "elements": "O O Si O Si Si Si O O O O Si O O O O O O O Si O Si O Si O Si Si O O Si O Si O O O O O Si O O Si O Si Si O O Si O O O O Si Si O O O Si O Si O O O O O O O O Si O Si Si O O O O O Hf O O Hf Hf Hf O O Hf O O O O O Hf O O Hf Hf Hf Hf O O O O O Hf O Hf O O O Hf O O O O O O O Hf Hf Hf Hf Hf O Hf Hf O O O O O O Hf O O Hf O O O Hf O O Hf O O O Yb O Mg O Yb Yb O O Yb O O O O Mg Yb O Yb O O", "tags": "1010111001001001011010101001001001000011101110100000010011100111011000101121211111112112222112121211112112212112222211111121211111112111122111111111111111111111111", "positions_angstrom": [[3.615, 1.304, 9.869], [4.858, 1.587, 7.523], [4.942, 6.819, 9.397], [4.294, 5.002, 6.601], [0.176, 4.718, 11.666], [1.692, 9.974, 12.813], [10.048, 8.818, 14.889], [9.667, 4.363, 6.006], [8.791, 8.791, 8.149], [1.749, 5.172, 11.392], [9.619, 6.216, 7.669], [8.195, 3.984, 6.626], [9.378, 8.1, 13.54], [8.882, 0.385, 5.054], [7.023, 5.058, 6.27], [9.909, 4.117, 10.336], [2.601, 3.229, 5.79], [1.511, 1.058, 12.4], [7.798, 2.351, 10.382], [2.325, 1.642, 5.89], [3.501, 0.603, 15.554], [7.65, 1.052, 5.9], [0.705, 9.798, 14.158], [9.894, 7.629, 8.405], [5.775, 8.79, 12.861], [5.708, 5.776, 6.858], [1.197, 8.036, 6.13], [7.52, 5.935, 13.428], [0.794, 8.129, 7.727], [0.125, 5.529, 6.575], [5.675, 7.954, 10.288], [8.999, 10.402, 8.155], [2.305, 1.253, 7.494], [1.387, 5.562, 17.023], [0.942, 1.291, 5.148], [7.701, 0.554, 7.452], [5.988, 5.991, 8.446], [3.509, 1.893, 8.4], [6.975, 10.193, 10.866], [7.889, 7.827, 11.627], [3.331, 5.127, 11.646], [0.524, 9.231, 5.277], [6.488, 8.722, 11.448], [2.178, 1.127, 16.338], [0.174, 3.611, 12.804], [8.339, 3.732, 8.223], [0.59, 6.056, 15.7], [3.242, 3.494, 8.41], [4.696, 9.592, 6.966], [5.389, 7.23, 6.196], [7.774, 2.646, 5.847], [4.857, 0.524, 6.265], [4.173, 8.086, 6.874], [7.356, 4.866, 10.539], [3.883, 7.493, 8.368], [3.593, 0.827, 5.281], [8.366, 3.844, 9.846], [5.342, 1.14, 13.142], [8.632, 6.857, 12.774], [1.544, 5.079, 7.235], [6.196, 0.616, 5.367], [8.812, 0.756, 12.348], [4.017, 3.659, 11.818], [10.088, 7.493, 9.954], [0.556, 6.672, 5.509], [9.224, 0.254, 9.768], [9.854, 6.036, 12.159], [10.387, 0.167, 5.634], [2.803, 8.039, 6.013], [2.924, 4.26, 7.005], [8.112, 0.88, 10.886], [10.269, 0.291, 7.245], [7.519, 2.586, 19.429], [8.278, 0.873, 21.078], [5.921, 4.378, 21.986], [7.583, 9.675, 19.356], [1.646, 6.125, 22.963], [5.419, 4.172, 18.018], [9.873, 9.626, 18.436], [1.342, 9.652, 19.262], [6.072, 6.375, 17.514], [7.342, 9.67, 17.013], [4.872, 2.631, 20.553], [8.286, 7.798, 21.003], [9.331, 0.876, 22.741], [4.86, 6.157, 20.459], [8.255, 1.114, 17.373], [5.919, 0.878, 21.993], [8.117, 2.626, 23.087], [2.976, 7.876, 22.924], [6.809, 6.13, 21.368], [2.98, 8.19, 19.036], [3.043, 0.77, 19.315], [1.646, 9.622, 22.966], [3.871, 7.897, 21.068], [6.809, 2.627, 21.368], [6.425, 2.511, 17.622], [8.115, 6.12, 23.083], [0.483, 0.892, 19.873], [8.781, 2.432, 14.863], [0.194, 7.665, 15.827], [10.247, 2.898, 18.576], [9.333, 4.376, 22.728], [2.675, 4.304, 19.257], [4.741, 9.898, 14.232], [2.972, 0.874, 22.914], [-0.106, 2.618, 22.024], [0.47, 7.944, 19.797], [6.809, 9.628, 21.371], [8.352, 4.386, 20.996], [2.454, 6.171, 21.108], [8.114, 9.622, 23.094], [-0.106, 6.124, 22.027], [-0.107, 9.622, 22.036], [5.918, 7.878, 21.995], [0.606, 4.371, 23.801], [3.893, 4.406, 21.064], [3.956, 0.866, 21.142], [3.595, 6.524, 14.826], [9.028, 0.805, 19.201], [6.96, 1.627, 14.238], [6.435, 10.374, 15.265], [9.331, 7.876, 22.736], [7.903, 4.452, 15.033], [2.974, 4.378, 22.913], [5.608, 8.38, 17.373], [2.583, 2.45, 17.296], [2.415, 9.598, 21.145], [6.263, 2.757, 15.653], [7.282, 5.991, 19.257], [1.736, 2.41, 19.188], [4.906, 9.622, 20.465], [0.606, 0.876, 23.81], [9.025, 7.815, 19.081], [7.013, 3.456, 13.342], [7.983, 7.742, 17.389], [5.726, 0.641, 17.779], [1.645, 2.623, 22.961], [0.605, 7.87, 23.808], [9.929, 5.917, 18.869], [8.752, 4.378, 18.957], [2.425, 2.612, 21.119], [9.756, 5.218, 15.294], [6.693, 5.762, 15.832], [4.104, 9.8, 17.805], [8.948, 9.697, 15.617], [3.508, 4.275, 17.432], [1.746, 6.054, 14.535], [10.406, 1.789, 13.622], [9.793, 8.995, 11.221], [8.153, 3.841, 17.124], [4.086, 5.858, 12.957], [1.589, 6.304, 19.03], [3.815, 8.384, 15.127], [3.293, 9.981, 12.857], [4.209, 5.809, 10.433], [1.86, 10.339, 17.337], [9.662, 2.386, 16.616], [3.615, 1.559, 11.869], [1.212, 8.935, 11.733], [6.098, 4.8, 12.131], [0.831, 1.69, 15.619], [4.151, 5.947, 16.61]]}, "run_times": ["melt and quench of 2 cells with the learned potential PET-MAD, 64 runs (163 atoms): 2,110 to 5,695 s each on 4 vCPUs (AMD EPYC, Intel Xeon).", "r²SCAN relaxation in VASP, 128 runs (163 atoms): 940 to 15,876 s each on 16 vCPUs (AMD EPYC, Intel Xeon).", "HSE06 single point in VASP, 4 runs (163 atoms): 1,570 to 2,206 s each on 16 vCPUs (AMD EPYC)."]}